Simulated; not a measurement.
{"formula": "Ba2Cu2USe5", "space_group": "C2/m", "property": "magnetic ground state among collinear orders", "method": {"name": "r²SCAN+rVV10", "program": "dft", "known_error": "On compounds of Ce, Yb and the actinides in our tests, it told rightly whether a magnet has a net moment or is an antiferromagnet in 29 of 41, and gave moments to 30 of 43 that have no magnetic order."}, "notes": ["The moments are spins alone, and a site's is that within a sphere whose radius is about 0.4 of its atom's shortest bond.", "A label such as Se2 counts that element's sites, in the structure's order.", "The values with spin–orbit coupling rest on a further run, with no atom moved and the spins started along c. All the others leave it out.", "A partly filled 5f shell has several states in r²SCAN, and a calculation can end in one that is up to 0.1 eV per atom above the lowest, with another gap and another ranking of the magnetic orders.", "The moments on uranium are the spins alone, without the orbital moment, which opposes the spin and is usually as large or larger. The real moments on uranium, and their order, may be quite different, or they may vanish.", "r²SCAN puts the filled 5f levels of uranium too high and the empty ones too low, so the real gap may be much wider than r²SCAN's."], "caution": "Some of these results are doubtful; see the notes after them.", "structure": {"cell": {"a": 14.038, "b": 4.226, "c": 9.679, "beta": 115.99}, "sites": [["Ba", "4i", 0.1753, 0, 0.7003], ["Cu", "4i", 0.4478, 0, 0.708], ["U", "2a", 0, 0, 0], ["Se", "2d", 0, 0.5, 0.5], ["Se", "4i", 0.1474, 0, 0.3107], ["Se", "4i", 0.3833, 0, 0.0624]], "relaxed_in": "r²SCAN+rVV10", "starting_structure": "a calculated one from the Materials Project"}, "values": {"magnetic_order": "ferromagnetic", "kind_of_order_is_decided_in_this_method": false, "net_moment_μB_per_formula_unit": 2.0, "magnetisation_T": 0.09, "site_moments_μB": {"U": 2.03, "Se2": -0.04, "Se3": -0.03}, "with_spin_orbit": {"sizes_of_spin_moments_μB": {"U": 1.9}, "net_spin_moment_μB_per_formula_unit": 1.91}, "without_it_on_the_same_k_points": {"sizes_of_spin_moments_μB": {"U": 2.03}, "net_spin_moment_μB_per_formula_unit": 2.0}, "list_of_orders": [{"order": "spins opposed in none of the U–U pairs at 4.23 Å, none at 7.33 Å and all at 9.37 Å", "energy_meV_per_magnetic_atom": -48}, {"order": "spins opposed in none of the U–U pairs at 4.23 Å, all at 7.33 Å and none at 9.37 Å", "energy_meV_per_magnetic_atom": -48}, {"order": "spins opposed in none of the U–U pairs at 4.23 Å, all at 7.33 Å and all at 9.37 Å", "energy_meV_per_magnetic_atom": -48}, {"order": "spins opposed in all of the U–U pairs at 4.23 Å, half at 7.33 Å and half at 9.37 Å", "energy_meV_per_magnetic_atom": -38}, {"order": "parallel spins", "energy_meV_per_magnetic_atom": 0}]}, "ground_state": {"method": "r²SCAN+rVV10", "program": "dft", "energy_above_hull_meV_per_atom": 0}, "notes_on_the_results": {"notes": ["By their coarse meshes of k-points, the list's energies can be several meV off.", "The magnetic order is undecided, since the states that were compared may fill their orbitals differently. The values are for the one that ends lowest.", "This is the lowest state found from six collinear starts. The list's distances and energies, per U, are from rougher runs with fewer k-points, on the structure relaxed from parallel spins. With the two compared states relaxed and with the full k-points, the best other state lies 8.8 meV per U higher. The list leaves out the state without moments, which lies at +1185.", "Started afresh as the opposed orders were, parallel spins lie at −50 meV per U too, with another filling of the orbitals. So the differences from parallel spins in the list aren't couplings of the spins, and the order is in doubt."]}}